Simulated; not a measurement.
{"formula": "Ag2S", "space_group": "Cmcm", "property": "effective masses", "method": {"name": "r²SCAN without spin–orbit coupling or phonons, as the bare bands' conductivity masses, averaged over each edge's carriers at 300 K", "program": "The DFT code and BoltzTraP2 26.3.1", "known_error": "In our tests against HSE06 with spin–orbit coupling, r²SCAN's mean masses were 8% off for the electrons of 12 semiconductors and 13% off for the holes of nine, which were mostly too light."}, "notes": ["A carrier's mass is the harmonic mean over directions.", "The distance to the next band is the least at one k-point, among the states within 0.1 eV of the edge.", "Coordinates of k are in the reciprocal axes of the conventional cell.", "The remaining notes are on the crystal's structure and ground state.", "r²SCAN puts Cu's and Ag's filled d levels too high, so such a compound's gap is typically 0.6 to 1.1 eV too narrow, and can close."], "caution": "The crystal's structure or ground state is in some doubt; see the notes after the results.", "structure": {"cell": {"a": 4.76, "b": 6.962, "c": 7.381}, "sites": [["Ag", "4a", 0, 0, 0], ["Ag", "4c", 0, 0.387, 0.25], ["S", "4c", 0, 0.7751, 0.25]], "relaxed_in": "r²SCAN", "starting_structure": "a calculated one from the Materials Project"}, "values": {"electron_mass_mₑ": 0.32, "electron_masses_by_direction_mₑ": {"along a": 0.18, "along c": 0.5, "along b": 0.52}, "electron_density_of_states_mass_mₑ": 0.52, "effective_density_of_conduction_states_at_300_K_per_cm3": 9.3e+18, "conduction_bottom_at": "near k = (0, 0.09, 0)", "distance_to_the_next_conduction_band_eV": 0.13, "hole_mass_mₑ": 0.62, "hole_masses_by_direction_mₑ": {"along b": 0.29, "along a": 1.0, "along c": 2.8}, "hole_density_of_states_mass_mₑ": 3.2, "effective_density_of_valence_states_at_300_K_per_cm3": 1.4e+20, "valence_top_at": "zone-boundary point k = (0.5, 0.5, 0)", "distance_to_the_next_valence_band_eV": 0.24}, "measured": ["Measured on Ag2S (P21/c): electron mass 0.2 m_e (300 K).", "Measured on Ag2S (β): electron mass 0.23 m_e.", "Measured on Ag2S (P21/c): electron mass 0.45 m_e.", "Measured on Ag2S (α, acanthite, P21/c): hole mass 1.096 m_e (polycrystal).", "Measured on Ag2S (β): hole mass 0.23 m_e.", "Measured on Ag2S (α, monoclinic, P21/c): hole mass 7.8 m_e (density-of-states)."], "ground_state": {"method": "r²SCAN", "program": "dft", "energy_above_hull_meV_per_atom": 0, "magnetic_order": "none"}, "notes_on_the_results": {"notes": ["The remaining notes are on the crystal's structure and ground state.", "Only estimates put some other structures of this formula higher, so one may still be lower. They rest partly on a stored DFT result in the DFT code's r²SCAN+rVV10, shifted by a fit to the scale of the DFT code's r²SCAN, and partly on a structure that a learned potential relaxed, and DFT didn't."]}, "run_times": {"this_property": ["r²SCAN single point with band energies, 3 runs (6 atoms, 96 k-points): from 11 s (bands at 93 k-points) to 14 s (bands at 286 k-points) on 4 vCPUs (AMD EPYC), summing to 37 s.", "r²SCAN single point with band energies, 2 runs (6 atoms, 96 k-points, bands at 320 k-points): 5 to 7 s each on 16 vCPUs (AMD EPYC).", "BoltzTraP2, band interpolation and Boltzmann transport (6 atoms, 6 bands, 594 irreducible k-points): 9 s on 4 vCPUs (AMD EPYC).", "Together these used 6.3 vCPU-minutes."]}}